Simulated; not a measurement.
{"film": "amorphous Ga–Zn oxide (Ga:Zn = 2:1)", "defect": "one added H", "method": "Plane-wave PAW DFT in VASP 6.6.1, with the potentials In_d, Ga_d_GW, Zn, O and H, at 450 eV, in a periodic amorphous cell of about 72 metal atoms, made self-consistent at the one k-point (¼, ¼, ¼). Each run begins with a rough one in PBEsol, which in a charged cell gives a BRMIX warning, as it starts from neutral atoms. Every run is a single point at a structure that r²SCAN relaxed in our DFT code, in a cell that a learned potential had quenched. A defect's structure is a minimum from a search about one site. It needn't be the lowest there, nor its charge the stable one. The cell has one defect for about 100 O, and a uniform background cancels any charge. Its O are matched to the perfect film's by the least movement, which also names any vacant site, and a distance from the defect is from the nearest of that site and its H. r²SCAN and LAK are meta-GGAs, and HSE06 is a screened hybrid. A shift is a core electron's binding energy, as XPS sees it, less its element's mean in the perfect cell. An initial-state shift has no hole, and is that of the depth of r²SCAN's 1s level, for the metals too. A shift with the hole comes from the cost in total energy of taking an electron from one atom's O 1s, In 3d, Ga 2p or Zn 2p shell and out of the cell, while the valence electrons relax, without spin, and the atoms and the other core electrons are held. That cost less the 1s level's depth is set against its mean over eight O, or two atoms of that metal, drawn at random from the perfect cell, and the difference is added to the initial-state shift. A defect's cell is aligned with the perfect one on the levels of the half of the atoms that lie furthest from the defect. The atoms described are any hydroxyl's O, the nearest metal to any H on metal and, where electrons are trapped, the nearby metal or pair of metals whose spheres gain most s electrons in r²SCAN. Beside an H, those must also match the metals that hold the electrons in our DFT code. If that leaves no O or no metal, the most changed one is added, which is that within 4 Å whose 1s level the defect moves most, up or down. In, Ga and Zn count as bonded to O within 2.65, 2.35 and 2.5 Å, and to H within 2.45, 2.2 and 2.25, and H to O within 1.3.", "film's_making": "The film is modelled by 8 cubic, periodic and stoichiometric cells of 168 atoms, with no surface and no hydrogen of their own. A learned potential cooled each from a melt, at 10 K/ps from 1,900 to 700 K, at no pressure. r²SCAN relaxed the cells to zero pressure, though a cube keeps a shear stress of about 1 GPa, and aged them: it put a vacancy (neutral, and +2) or a proton at each O, or a hydride beside each metal atom, relaxed, undid that and relaxed again, and kept any form that was over 0.04 eV lower with no O–O or metal–metal bond. A wider search can still find lower ones. A sputtered or ALD film isn't made so, and its structure may differ.", "known_errors": "An initial-state shift can have the wrong sign beside a defect: in our first 450 or so defects, r²SCAN's hole added 0.4 to 1.0 eV at a hydroxyl, and took 0.3 to 1.0 eV from a metal with trapped electrons, 0.2 ± 0.1 from a hydride's metal and 0.1 ± 0.2 from an O beside a vacancy. Beside a charged defect that was alone, with no free carriers, the shifts would be roughly 0.2 eV higher for each positive charge and lower for each negative one, which can be 100% of them, and that isn't added. The few drawn atoms leave the zero of the shifts with a hole unsure by about 0.04 eV, or 8% of a shift of 0.5 eV. In five defects' cells, a cutoff of 600 eV or four k-points moved r²SCAN's shifts by at most 0.01 eV, or 2% of their mean size. Between gases, such shifts were within about 5% of those of PySCF with all electrons, though each metal had only two or three gases. No larger cell was tried, and no second code has repeated a film.", "lab_check": "Against hydroxyls' measured O 1s shifts in eight crystalline hydroxides and oxyhydroxides, r²SCAN's were 14% (0.16 eV) off on average, mostly too small, which passes our bar of 25%. LAK's and HSE06's were 12% off. In amorphous InGaZnO₄, ZnGa₂O₄ and ZnAl₂O₄, seven separations of O 1s from a metal's line, less the same in that metal's own oxide, were 92% (0.23 eV) off in r²SCAN, which misses that bar, though the sources themselves scatter by 0.1 to 0.3 eV. The shifts of metal–metal bonds in GaSe and InSe had the right sign and were 33% too small, but are too few for a test. No shift at a vacancy or a hydride was checked.", "series": "XPS shifts: added H atoms in amorphous Ga–Zn oxide (Ga:Zn = 2:1)", "cell": {"name": "cell 7, site 88", "atoms_with_no_defect": "Ga48 Zn24 O96", "side_Å": 12.9, "film's_density_g/cm³": 5.08}, "charge": "−1", "hydrogen_is": "H on metal", "atoms_within_4_Å_of_the_defect_or_described_below,_by_their_numbers_in_this_cell,_xyz_in_Å": "H 168: 0.00 0.00 0.00; Ga 29: 0.17 1.56 -0.04; O 160: -1.57 -0.87 -1.76; Ga 34: -0.12 -0.19 -2.54; O 88: 1.92 1.59 0.69; O 153: -1.61 1.90 0.81; O 82: -0.21 1.63 -2.05; O 152: -0.46 -0.06 2.75; O 103: 1.92 -1.35 1.52; O 98: 1.45 -1.05 -2.20; Ga 43: -2.06 0.50 1.95; Ga 46: 0.41 -1.69 2.40; O 99: -2.94 -0.73 0.92; Ga 31: 2.53 0.34 1.88; O 101: -0.81 -2.82 1.63; O 85: 0.25 3.54 -0.05; Ga 45: -2.45 -2.47 0.80; Zn 48: -2.37 2.08 -2.00; O 109: 1.35 -3.58 -0.70; Zn 66: 2.85 -2.67 0.29; Zn 56: 3.28 -0.32 -2.26; Ga 47: 1.46 -2.86 -2.38", "about_this_form": ["This form came from a search for H on metal, which usually isn't the lowest at this charge: in r²SCAN a hydroxyl beside a metal–metal bond is often lower."], "atoms": [{"line": "O 1s of atom 153", "is": "the most changed O within 4 Å", "neighbours_(and_how_many_O_each_metal_has)": "Ga at 1.85 Å (4 O), Ga at 1.91 Å (5 O), Ga at 2.00 Å (4 O)", "from_the_defect_Å": 2.62, "in_the_perfect_film": "Ga at 1.89 Å (4 O), Ga at 1.90 Å (4 O), Ga at 2.00 Å (5 O)", "moved_from_there_Å": 0.19, "initial-state_shift_in_r²SCAN_eV": 0.06, "of_which_the_change_from_the_perfect_film_eV": -0.74, "shift_with_the_hole_eV": {"r²SCAN": -0.03, "LAK": -0.01, "HSE06": -0.04}}, {"line": "Ga 2p of atom 29", "is": "the nearest metal to an H on metal", "neighbours": "O at 1.90, 1.98, 2.00 and 2.04 Å; H at 1.57 Å; nearest metal Ga at 2.89 Å", "from_the_defect_Å": 1.57, "in_the_perfect_film": "O at 1.79, 1.87, 1.89 and 1.89 Å; nearest metal Ga at 2.75 Å", "moved_from_there_Å": 0.41, "initial-state_shift_in_r²SCAN_eV": -0.1, "of_which_the_change_from_the_perfect_film_eV": -0.79, "shift_with_the_hole_eV": {"r²SCAN": -0.24, "LAK": -0.19, "HSE06": -0.28}}], "other_atoms_within_4_Å": {"columns": "the atom (and its neighbours), its distance from the defect in Å, its initial-state shift in r²SCAN, and the change in that from the perfect film, in eV", "rows": ["O 160 (Ga2) 2.51 -1.05 -0.21", "Ga 34 (4 O) 2.55 -0.25 -0.15", "O 88 (Ga2Zn) 2.59 -0.21 -0.63", "O 82 (Ga3Zn) 2.62 0.74 -0.46", "O 152 (Ga3) 2.79 0.74 -0.08", "O 103 (Ga2Zn) 2.80 -0.15 0.01", "O 98 (Ga2Zn) 2.83 -0.32 -0.02", "Ga 43 (4 O) 2.88 0.24 -0.25", "Ga 46 (4 O) 2.96 0.34 0.03", "O 99 (Ga2Zn) 3.16 0.16 -0.05", "Ga 31 (4 O) 3.17 0.16 -0.16", "O 101 (Ga3) 3.36 0.73 0.09", "O 85 (Ga3) 3.55 -0.21 -0.55", "Ga 45 (4 O) 3.57 0.47 0.03", "Zn 48 (4 O) 3.74 0.07 -0.25", "O 109 (Ga2Zn) 3.89 -0.19 -0.04", "Zn 66 (5 O) 3.91 -0.60 0.07", "Zn 56 (4 O) 3.99 -0.53 0.06", "Ga 47 (4 O) 3.99 0.07 -0.01"]}, "initial-state_shifts_in_r²SCAN_of_the_cell's_96_O": {"mean_change_from_the_perfect_film_of_the_11_within_4_Å_eV": -0.24, "greatest_eV": {"here": 0.92, "at_the_same_sites_in_the_perfect_film": 1.2}, "number_over_+0.8_eV": {"here": 2, "at_the_same_sites_in_the_perfect_film": 4}}, "rough_addition_to_the_shifts_beside_the_defect_if_it_were_alone,_with_no_background_or_free_carriers,_as_a_point_charge_in_the_film's_calculated_static_permittivity_eV": -0.25, "mean_seconds_for_one_hole_on_16_vCPUs,_with_the_last_two_starting_from_r²SCAN's_orbitals": {"the start in PBEsol": 317, "r²SCAN": 366, "LAK": 390, "HSE06": 3114}, "run_times": ["r²SCAN ground state, with core levels and field gradients, in VASP, 2 runs (168 to 169 atoms): 565 to 568 s each on 16 vCPUs (AMD EPYC).", "single points with a core hole in r²SCAN, then LAK, then HSE06, in VASP, 2 runs (169 atoms): 2,979 to 5,396 s each on 16 vCPUs (AMD EPYC, Intel Xeon).", "LAK ground state, with core levels and field gradients, in VASP (169 atoms): 347 s on 16 vCPUs (AMD EPYC).", "HSE06 ground state, with core levels and field gradients, in VASP (169 atoms): 4,541 s on 16 vCPUs (AMD EPYC)."]}